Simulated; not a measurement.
{"series": "Capture at the levels of N_O–Sn_Hf in monoclinic HfO₂", "what_changes": "the charge", "about": "These values are gathered from the members' own records, and the series may have further members that aren't given here. A pair of members is compared in the methods that have both. The methods disagree on it if two put it in opposite orders, each by more than any stated margin, and it's otherwise too close to tell if one is within that margin. Signs are counted likewise. A percentage is null where the mean size is within the margin. Agreement between methods doesn't show that they're right.", "quantities": [{"quantity": "the level above the valence band, in eV", "methods_and_checks": ["DFT, in supercells of 120 to 224 sites, with the screened hybrid HSE06, r²SCAN with 1/ε∞ of exact exchange (DD-r²SCAN), the middle-range hybrid HISS and plain r²SCAN. Each has its own band edges and its own curves, along the line between the two charges' minima. A small v is a vacancy. HSE06's levels passed their lab check, missing 55 measured ones, mostly in Si, Ge and GaN, by 0.13 eV on average (10% of the gap), while HISS's and r²SCAN's failed it. HSE06's differences within a host missed by 0.14 eV, nearly their own mean size, its only three in oxides were about 0.4 eV too shallow, and no gate oxide or silicon nitride was checked."], "members": [{"member": "(+1/0)", "note": "It lies on site 2 of O's 2 kinds (3 Hf at a mean 2.08 Å in the crystal). 0 is never the stable charge. Its own record has further notes.", "HSE06": 1.78, "DD-r²SCAN": 1.94, "HISS": 2.17, "r²SCAN": 0.82}, {"member": "(-1/-2)", "note": "It lies on site 1 of O's 2 kinds (4 Hf at a mean 2.20 Å in the crystal). -2 is never the stable charge. Its own record has further notes.", "HSE06": 5.3, "DD-r²SCAN": 5.88, "HISS": 6.11, "r²SCAN": 4.48}, {"member": "(-2/-3)", "note": "It lies on site 1 of O's 2 kinds (4 Hf at a mean 2.20 Å in the crystal). -2 is never the stable charge. Its own record has further notes.", "HSE06": 4.86, "DD-r²SCAN": 5.42, "HISS": 5.61, "r²SCAN": 4.12}], "agreement": {"margin": 0.03, "all methods": {"on_each_member's_sign": {"agree": 3, "disagree": 0}, "on_each_pair's_order": {"agree": 3, "disagree": 0}}, "DD-r²SCAN against HSE06": {"on_each_member's_sign": {"agree": 3, "disagree": 0}, "on_each_pair's_order": {"agree": 3, "disagree": 0}, "mean_difference": 0.433, "mean_absolute_difference_as_percent_of_the_mean_size": 10.9, "mean_absolute_difference_in_changes_between_members_as_percent_of_their_mean_size": 11.9}, "HISS against HSE06": {"on_each_member's_sign": {"agree": 3, "disagree": 0}, "on_each_pair's_order": {"agree": 3, "disagree": 0}, "mean_difference": 0.65, "mean_absolute_difference_as_percent_of_the_mean_size": 16.3, "mean_absolute_difference_in_changes_between_members_as_percent_of_their_mean_size": 11.9}, "r²SCAN against HSE06": {"on_each_member's_sign": {"agree": 3, "disagree": 0}, "on_each_pair's_order": {"agree": 3, "disagree": 0}, "mean_difference": -0.84, "mean_absolute_difference_as_percent_of_the_mean_size": 21.1, "mean_absolute_difference_in_changes_between_members_as_percent_of_their_mean_size": 6.2}}}, {"quantity": "the mean of the two charges' relaxation energies, in eV", "methods_and_checks": ["DFT, in supercells of 120 to 224 sites, with the screened hybrid HSE06, r²SCAN with 1/ε∞ of exact exchange (DD-r²SCAN), the middle-range hybrid HISS and plain r²SCAN. Each has its own band edges and its own curves, along the line between the two charges' minima. A small v is a vacancy. These missed their lab check: 20 in HSE06, mostly in GaN, were too large by 0.17 eV on average (53% of their mean), as an offset and not a factor, though changes within a host were good to 28%."], "members": [{"member": "(+1/0)", "note": "It lies on site 2 of O's 2 kinds (3 Hf at a mean 2.08 Å in the crystal). 0 is never the stable charge. Its own record has further notes. HSE06's, DD-r²SCAN's, HISS's and r²SCAN's rest on an extended curve.", "HSE06": 3.39, "DD-r²SCAN": 3.59, "HISS": 3.85, "r²SCAN": 2.92}, {"member": "(-1/-2)", "note": "It lies on site 1 of O's 2 kinds (4 Hf at a mean 2.20 Å in the crystal). -2 is never the stable charge. Its own record has further notes. HSE06's, DD-r²SCAN's, HISS's and r²SCAN's rest on an extended curve.", "HSE06": 1.07, "DD-r²SCAN": 1.16, "HISS": 1.24, "r²SCAN": 0.92}, {"member": "(-2/-3)", "note": "It lies on site 1 of O's 2 kinds (4 Hf at a mean 2.20 Å in the crystal). -2 is never the stable charge. Its own record has further notes.", "HSE06": 1.02, "DD-r²SCAN": 1.06, "HISS": 1.12, "r²SCAN": 0.91}], "agreement": {"margin": 0.03, "all methods": {"on_each_member's_sign": {"agree": 3, "disagree": 0}, "on_each_pair's_order": {"disagree": 0}}, "DD-r²SCAN against HSE06": {"on_each_member's_sign": {"agree": 3, "disagree": 0}, "on_each_pair's_order": {"agree": 3, "disagree": 0}, "mean_absolute_difference_as_percent_of_the_mean_size": 6.0, "mean_absolute_difference_in_changes_between_members_as_percent_of_their_mean_size": 6.8}, "HISS against HSE06": {"on_each_member's_sign": {"agree": 3, "disagree": 0}, "on_each_pair's_order": {"agree": 3, "disagree": 0}, "mean_difference": 0.243, "mean_absolute_difference_as_percent_of_the_mean_size": 13.3, "mean_absolute_difference_in_changes_between_members_as_percent_of_their_mean_size": 15.2}, "r²SCAN against HSE06": {"on_each_member's_sign": {"agree": 3, "disagree": 0}, "on_each_pair's_order": {"disagree": 0}, "mean_difference": -0.243, "mean_absolute_difference_as_percent_of_the_mean_size": 13.3, "mean_absolute_difference_in_changes_between_members_as_percent_of_their_mean_size": 15.2}}}, {"quantity": "the classical barrier to capturing an electron, in eV, where the level is in the gap and the curves give one under 2.5", "methods_and_checks": ["DFT, in supercells of 120 to 224 sites, with the screened hybrid HSE06, r²SCAN with 1/ε∞ of exact exchange (DD-r²SCAN), the middle-range hybrid HISS and plain r²SCAN. Each has its own band edges and its own curves, along the line between the two charges' minima. A small v is a vacancy. These missed their lab check: half of 16 in HSE06 were 0.12 to 2.3 eV where the measured activation energy is under 0.09, so a high one doesn't show that the real capture is slow."], "members": [{"member": "(+1/0)", "note": "It lies on site 2 of O's 2 kinds (3 Hf at a mean 2.08 Å in the crystal). 0 is never the stable charge. Its own record has further notes. HSE06's, DD-r²SCAN's, HISS's and r²SCAN's rest on an extended curve.", "HSE06": 0.03, "DD-r²SCAN": 0.0, "HISS": 0.05, "r²SCAN": 0.03}, {"member": "(-1/-2)", "note": "It lies on site 1 of O's 2 kinds (4 Hf at a mean 2.20 Å in the crystal). -2 is never the stable charge. Its own record has further notes. HSE06's, DD-r²SCAN's, HISS's and r²SCAN's rest on an extended curve.", "HSE06": 0.08, "DD-r²SCAN": 0.02}, {"member": "(-2/-3)", "note": "It lies on site 1 of O's 2 kinds (4 Hf at a mean 2.20 Å in the crystal). -2 is never the stable charge. Its own record has further notes.", "HSE06": 0.0, "DD-r²SCAN": 0.01, "HISS": 0.0, "r²SCAN": 0.05}]}]}